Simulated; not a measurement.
{"formula": "ScTi3Pd12", "space_group": "P4/mmm", "property": "plasma frequency and Fermi velocity", "method": {"name": "r²SCAN", "program": "The DFT code and BoltzTraP2 26.3.1", "known_error": "In our tests on 28 metals, its plasma frequencies missed the measured ones by 13% in the median and were mostly too high, most of all in the magnets Fe and FeSn, at 1.7 and 2.6 times the measured."}, "notes": ["BoltzTraP2 interpolated the bands from 1467 irreducible k-points. The sums over the Fermi surface are at 300 K, without spin–orbit coupling. The plasma frequency is Drude's, unscreened. All electrons are taken to have one mean free path λ, which isn't calculated. Correlations that make electrons heavier are left out."], "structure": {"cell": {"a": 3.912, "c": 15.647}, "sites": [["Sc", "1a", 0, 0, 0], ["Ti", "1b", 0, 0, 0.5], ["Ti", "2g", 0, 0, 0.2493], ["Pd", "1c", 0.5, 0.5, 0], ["Pd", "1d", 0.5, 0.5, 0.5], ["Pd", "2h", 0.5, 0.5, 0.2538], ["Pd", "4i", 0, 0.5, 0.1309], ["Pd", "4i", 0, 0.5, 0.3769]], "relaxed_in": "r²SCAN", "starting_structure": "a calculated one from the Alexandria database"}, "values": {"plasma_frequency_eV": 2.92, "rms_fermi_velocity_1e5_m_per_s": 6.82, "resistivity_times_mean_free_path_1e-16_ohm_m2": 41.3, "lowest_plasma_frequency_eV": 2.67, "highest_plasma_frequency_eV": 3.03, "resistivity_times_mean_free_path_along_best_axis_1e-16_ohm_m2": 37.9, "resistivity_times_mean_free_path_along_worst_axis_1e-16_ohm_m2": 50.2}, "ground_state": {"method": "r²SCAN", "program": "dft", "energy_above_hull_meV_per_atom": 0, "magnetic_order": "none"}, "notes_on_the_results": {"notes": ["The plasma frequency is 3.03 eV in the ab plane and 2.67 along c, with a root mean square of 2.92. On their own k-mesh, these sums have 0.10 states per eV and atom at the Fermi level.", "The resistivity times λ is 37.9 × 10⁻¹⁶ Ω m² in the ab plane and 50.2 along c, with a harmonic mean of 41.3."]}, "run_times": {"this_property": ["r²SCAN single point with band energies, 11 runs (16 atoms, 196 k-points): from 12 s (bands at 44 k-points) to 61 s (bands at 320 k-points) on 16 vCPUs, summing to 6.4 min.", "BoltzTraP2, band interpolation and Boltzmann transport, 5 runs (16 atoms, 11 bands): from 4 s (44 irreducible k-points) to 20 s (1,467 irreducible k-points) on 4 vCPUs, summing to 41 s.", "Together these used 1.8 vCPU-hours."]}}